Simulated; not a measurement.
{"formula": "Ag2GaS3", "space_group": "Cc", "property": "relaxed structure and formation energy", "method": {"name": "r²SCAN", "program": "dft", "known_error": "On compounds other than oxides and halides in our tests, it missed measured formation enthalpies by 0.06 eV per atom and volumes by 1.6% on average. Its competing phases and elements may have used any of our builds. Put on one zero, their energies agreed within 0.13 meV per atom in nine of ten, but about one magnetic run in fifty ended in another state."}, "notes": ["A learned potential took the relaxation's first steps, and DFT finished it. No distortion of lower symmetry was looked for, except any that an order of spins or orbitals brings, so the crystal may be unstable against one.", "The hull is built from a list of measured and predicted phases of these elements, in the same method. Most of those were relaxed by a learned potential and then loosely by DFT, which in a few left the potential's cell as it was.", "In our tests the cohesive energies of 22 transition metals missed by 0.4 eV per atom on average, and a compound carries its elements' errors in proportion.", "The states at the Fermi level are averaged over about 0.1 eV.", "A label such as Ag1 counts that element's sites, in the structure's order.", "The formation energy is relative to fcc Ag, α-Ga and orthorhombic S₈.", "Our list of phases has no other structure of this formula, so none was compared."], "structure": {"cell": {"a": 6.794, "b": 12.171, "c": 6.678, "beta": 107.46}, "sites": [["Ag", "4a", 0, 0.0896, 0], ["Ag", "4a", 0.0071, 0.2523, 0.5009], ["Ga", "4a", 0.0191, 0.4218, 0.0123], ["S", "4a", 0.368, 0.4181, 0.1146], ["S", "4a", 0.3917, 0.2331, 0.6141], ["S", "4a", 0.3963, 0.0725, 0.149]], "relaxed_in": "r²SCAN", "before_relaxation": {"source": "a calculated one from the Open Quantum Materials Database", "space_group": "Cc", "cell": {"a": 6.893, "b": 12.184, "c": 6.747, "beta": 108.01}, "sites": [["Ag", "4a", 0, 0.0859, 0], ["Ag", "4a", 0.0079, 0.2529, 0.4998], ["Ga", "4a", 0.0166, 0.4203, 0.0116], ["S", "4a", 0.3651, 0.4159, 0.1144], ["S", "4a", 0.3895, 0.2363, 0.6126], ["S", "4a", 0.3932, 0.0724, 0.1466]]}}, "values": {"formation_energy_eV_per_atom": -0.381, "energy_above_hull_meV_per_atom": 76, "cohesive_energy_eV_per_atom": 3.29, "band_gap_eV": 0.0, "states_at_fermi_level_per_eV_per_atom": 0.62, "unenhanced_sommerfeld_coefficient_mJ_per_K2_per_mol_of_atoms": 1.46, "density_g_per_cm3": 4.81, "volume_Å3_per_atom": 21.95, "magnetic_order": "none", "dimensions_of_bonding": 3, "is_polar": true, "nearest_neighbours_Å": {"Ga–S": 2.26, "Ag–S": 2.46}, "neighbours": {"Ag1": "4 S at 2.46 to 2.58 Å [AgS₄ tetrahedron, angles 104 to 118°]", "Ag2": "4 S at 2.47 to 2.56 Å [AgS₄ tetrahedron, angles 107 to 113°]", "Ga": "4 S (2 at 2.26, 1 at 2.31 and 1 at 2.32 Å) [GaS₄ tetrahedron]", "S1": "1 Ga at 2.26 Å and 3 Ag (1 at 2.46, 1 at 2.48 and 1 at 2.49 Å)", "S2": "1 Ga at 2.26 Å and 3 Ag (2 at 2.47 and 1 at 2.50 Å)", "S3": "2 Ga at 2.31 and 2.32 Å (112° apart) and 2 Ag at 2.56 and 2.58 Å"}, "shortest_distances_of_other_pairs_Å": {"Ga–Ga": 3.84, "Ag–Ga": 3.86, "Ag–Ag": 3.86}, "lowest_mixture_of_other_formulas": [{"formula": "AgGaS2", "space_group": "I-42d", "share_of_atoms": 0.667, "formation_energy_eV_per_atom": -0.634, "structure_is_from": "the Materials Project"}, {"formula": "AgS2", "space_group": "Pa-3", "share_of_atoms": 0.167, "formation_energy_eV_per_atom": -0.08, "structure_is_by_analogy": true}, {"formula": "Ag2S", "space_group": "Cmcm", "share_of_atoms": 0.167, "formation_energy_eV_per_atom": -0.125, "structure_is_from": "the Materials Project"}], "energy_above_that_mixture_meV_per_atom": 76}, "notes_on_the_results": {"notes": ["Through its 4 S, each Ag shares corners with 7 Ag (Ag–S–Ag 100 to 114°) and 5 Ga. Through its 4 S, Ga shares corners with 10 Ag and 2 Ga (Ga–S–Ga 112°).", "No lower state came from starting with parallel or opposed spins."]}, "run_times": {"relaxation_and_ground_state": ["The learned potential PET-MAD, first guess at the structure, which DFT may not use (12 atoms): 16 s on 4 vCPUs (AMD EPYC).", "r²SCAN single point, 3 runs (12 atoms): from 23 s (144 k-points, light settings) to 25 s (36 k-points, spin-polarised) on 4 vCPUs (AMD EPYC), summing to 72 s.", "r²SCAN single point, 9 runs: from 16 s (12 atoms, 135 k-points, spin-polarised, light settings) to 29 s (24 atoms, 72 k-points, spin-polarised, light settings) on 16 vCPUs (AMD EPYC), summing to 3.1 min.", "r²SCAN relaxation (12 atoms, 160 k-points, 5 steps): 19 s on 16 vCPUs (AMD EPYC).", "r²SCAN single point with band energies (12 atoms, 192 k-points, bands at 269 k-points): 35 s on 16 vCPUs (AMD EPYC).", "Together these used 70 vCPU-minutes."]}}